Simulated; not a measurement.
{"material": "amorphous SiO₂/largely crystalline HfO₂ with an oxide layer of 75% Ba and 25% Po", "family": "dipole layers between amorphous silica and largely crystalline hafnia", "design": {"dopant": "Ba", "codopant": "Po", "share": 25}, "added_cations_1e14_per_cm2": {"Ba": 5.44, "Po": 1.81}, "method": "Learned potentials made this structure. NEP89 quenched the two films, and PET-MAD relaxed them, and then, with every mass set to 25 u, melted the middle of the stack at 5000 K, held it at 3200 K for 4.5 ps, cooled it to 1400 K in 9 ps and then to 100 K, and relaxed it. r²SCAN at 500 eV (PAW, Γ point, dipole correction) then relaxed it for up to 12 steps, towards 0.12 eV/Å. Atoms tagged 0 stayed where the potentials put them, and those tagged 2 moved as one body. The undoped stacks' and crystalline oxides' values were calculated beforehand in the DFT code, with the same PAW files. A threshold shift is the vacuum step of a blank, which is the same stack with a layer of HfO₂, less this stack's.", "check_against_measurements": "This method missed its check: for six elements, differences between mean shifts were 0.32 V off, where 0.25 was allowed and predicting no change gives 0.44. That supports a large change's direction, and not its size. The other quantities are unchecked. No measured shift was compared for Ba. No measured shift was compared for Po.", "limits": "There is no silicon channel, gate metal or fixed charge, and the layer was put at the interface by hand. The potentials have no explicit long-range electrostatics. PET-MAD's energies favour large dipoles more than r²SCAN's do, so it probably exaggerates differences between layers. The slab's free faces can set its gap. The melt's height is fixed by an assumed volume for each oxide, which the added thickness mostly repeats.", "note": "This is one small glass. Its step scatters from glass to glass by 0.6 to 1.2 V, depending on the layer, so only the mean of many is a prediction. A state's shares are as the DFT code divides it among the atoms, and another division would give other shares.", "zero_of_the_shifts": "The blank only adds HfO₂ to HfO₂, which should shift nothing, yet its vacuum step lies 0.26 ± 0.05 V from that of the stack with no layer, for an unknown cause. So the zero of these shifts is unsure by about that much, and those from the blank were mostly more negative than the measured ones.", "threshold_shift_of_all_cells_V": {"mean": -1.208, "standard_error": 0.083, "cells": 128, "mean_from_the_stack_with_no_layer": -0.944}, "r2SCAN": {"vacuum_step_hafnia_less_silica_eV": 0.578, "slab_gap_eV": 3.184, "highest_filled_state_shares": {"Si": 0.0, "O": 0.93, "Hf": 0.03, "Ba": 0.03, "Po": 0.01}, "lowest_empty_state_shares": {"Si": 0.05, "O": 0.49, "Hf": 0.0, "Ba": 0.02, "Po": 0.44}, "threshold_shift_V": -2.118, "largest_force_left_eV_per_angstrom": 0.114, "dopants": {"Ba": {"effective_coordination_number": 6.16, "oxygen_bond_angstrom": 2.726, "share_of_its_oxygens_on_Si": 0.32, "share_of_its_oxygens_on_Hf": 0.64}, "Po": {"effective_coordination_number": 3.83, "oxygen_bond_angstrom": 2.103, "share_of_its_oxygens_on_Si": 0.5, "share_of_its_oxygens_on_Hf": 0.25}}, "Si_O_Si_bridges": 43, "oxygens_on_one_Si": 10, "O_O_bonds": 0}, "structure_from_the_learned_potentials": {"cell_angstrom": [10.5, 10.5, 30.0], "elements": "Si O Si O O O O Si Si Si O Si Si O O O O O Si O O O Si Si O O Si O O Si Si O Si O O O O O Si O O Si O O O O O Si Si O O O O Si Si O O O O O O Si Si O O O O Si O Si O O O Hf Hf O Hf Hf O Hf Hf O O O O O O O O O Hf Hf Hf O O O O O O O Hf Hf Hf Hf O O O O Hf O O O Hf O O Hf O O O O O Hf O O O O O Hf O O O O Hf O Hf Hf Hf Hf O O O O O Hf Ba O Po Ba Ba O Ba O Ba Ba O O O O O O Po O", "tags": "111110010000110110011101010101100001001110000101001011000001110010111011222111211211211111222111121211121212111112122212112122121112111112111221111111111111111111", "positions_angstrom": [[6.028, 6.095, 9.464], [7.664, 1.491, 12.06], [2.291, 3.462, 10.67], [6.06, 8.564, 13.664], [8.975, 9.773, 19.057], [4.228, 0.771, 6.033], [3.615, 0.023, 8.388], [0.272, 6.86, 10.085], [8.544, 1.323, 6.149], [1.654, 8.799, 6.654], [7.317, 7.693, 6.13], [6.32, 3.353, 6.185], [8.259, 5.017, 10.79], [8.029, 4.201, 12.164], [10.498, 6.438, 8.574], [6.966, 6.09, 10.817], [5.275, 0.3, 11.701], [3.289, 8.769, 6.484], [4.272, 9.977, 7.003], [7.312, 9.791, 15.564], [9.65, 2.589, 13.355], [7.948, 3.97, 9.54], [1.027, 1.058, 5.865], [6.443, 3.35, 9.115], [3.034, 5.487, 8.05], [5.966, 2.414, 10.31], [7.544, 6.204, 6.773], [10.475, 8.373, 10.617], [8.376, 9.32, 8.014], [6.51, 1.062, 10.995], [8.073, 2.774, 12.998], [3.107, 3.1, 7.159], [0.102, 6.146, 6.995], [7.594, 2.522, 5.601], [7.888, 10.376, 5.733], [1.007, 3.595, 11.673], [9.104, 5.886, 6.466], [1.35, 9.315, 8.195], [1.129, 0.23, 13.595], [9.727, 0.266, 9.944], [1.894, 6.777, 10.205], [2.081, 4.222, 7.695], [1.308, 1.248, 7.47], [0.946, 4.78, 6.687], [2.177, 1.953, 5.086], [3.158, 2.187, 11.066], [8.712, 1.345, 7.794], [5.801, 9.501, 14.956], [7.343, 9.203, 6.734], [6.665, 4.953, 6.193], [7.184, 0.204, 9.808], [1.139, 9.95, 5.606], [5.054, 0.437, 14.637], [3.204, 5.982, 9.622], [8.544, 0.18, 8.918], [5.803, 9.532, 7.125], [6.145, 2.661, 7.664], [0.892, 7.412, 6.345], [7.179, 6.339, 8.352], [9.648, 5.889, 10.849], [1.595, 3.612, 9.155], [0.659, 3.218, 13.213], [2.012, 0.276, 8.582], [4.918, 3.121, 5.348], [3.298, 4.776, 10.711], [10.025, 1.533, 5.504], [1.695, 0.202, 10.169], [0.365, 9.966, 10.733], [5.471, 4.627, 9.128], [3.613, 2.255, 5.859], [4.612, 6.882, 9.701], [7.242, 2.841, 14.332], [2.087, 9.63, 23.065], [9.093, 7.959, 24.195], [0.354, 5.522, 22.587], [2.102, 6.733, 18.71], [9.12, 2.629, 22.0], [7.605, 3.432, 18.996], [9.102, 4.533, 23.092], [3.613, 7.697, 17.288], [5.65, 7.88, 20.479], [7.344, 6.714, 24.323], [5.691, 4.143, 18.86], [7.314, 1.62, 18.151], [5.591, 1.567, 23.769], [0.494, 9.002, 20.418], [3.824, 6.248, 20.704], [5.066, 7.032, 18.683], [3.804, 1.383, 18.008], [7.356, 1.058, 21.812], [3.834, 0.231, 23.602], [7.335, 0.231, 23.614], [5.59, 7.967, 24.188], [9.361, 4.262, 19.429], [3.843, 3.623, 21.406], [0.281, 10.19, 14.817], [2.017, 1.381, 20.015], [3.846, 9.153, 24.905], [7.342, 6.404, 20.637], [9.094, 1.563, 23.785], [0.05, 0.46, 19.783], [2.08, 2.273, 17.992], [3.996, 0.264, 19.693], [3.854, 5.526, 22.585], [0.39, 6.34, 20.707], [2.092, 1.567, 23.767], [9.272, 7.128, 15.439], [2.082, 7.06, 22.388], [3.974, 5.096, 19.027], [3.818, 1.072, 21.78], [0.458, 1.059, 17.882], [3.858, 8.917, 20.866], [2.118, 2.558, 21.924], [5.604, 4.539, 23.082], [0.852, 4.47, 14.163], [0.333, 0.229, 23.612], [5.584, 7.059, 22.383], [3.843, 6.712, 24.326], [7.393, 8.928, 20.815], [0.339, 9.149, 24.914], [2.112, 4.06, 19.008], [7.271, 0.328, 19.801], [7.333, 9.152, 24.914], [2.314, 7.186, 15.859], [2.103, 4.537, 23.084], [0.344, 6.708, 24.332], [7.329, 3.592, 21.354], [7.358, 5.523, 22.585], [0.386, 3.568, 21.596], [3.764, 4.686, 14.4], [8.985, 1.766, 20.077], [5.592, 9.632, 23.053], [2.291, 5.07, 15.588], [3.817, 5.49, 17.082], [0.308, 5.38, 18.823], [9.094, 7.822, 20.408], [5.563, 2.562, 21.936], [2.09, 7.962, 24.194], [5.682, 9.66, 19.164], [8.064, 3.976, 17.085], [0.252, 1.064, 21.797], [9.096, 7.056, 22.387], [9.087, 9.626, 23.068], [2.183, 7.847, 20.393], [5.404, 6.106, 13.341], [6.965, 5.765, 15.346], [3.962, 1.285, 12.972], [8.624, 8.718, 13.514], [7.214, 7.627, 17.214], [0.271, 5.161, 16.815], [5.287, 3.144, 16.188], [4.956, 8.63, 16.099], [0.404, 8.565, 16.908], [8.844, 1.359, 16.155], [2.838, 9.167, 18.519], [1.493, 1.85, 13.626], [2.652, 10.201, 13.22], [0.197, 10.294, 12.298], [5.588, 1.586, 20.136], [2.419, 3.174, 16.301], [8.913, 5.095, 15.482], [9.468, 7.019, 18.623]]}, "structure_after_r2SCAN": {"cell_angstrom": [10.5, 10.5, 30.0], "elements": "Si O Si O O O O Si Si Si O Si Si O O O O O Si O O O Si Si O O Si O O Si Si O Si O O O O O Si O O Si O O O O O Si Si O O O O Si Si O O O O O O Si Si O O O O Si O Si O O O Hf Hf O Hf Hf O Hf Hf O O O O O O O O O Hf Hf Hf O O O O O O O Hf Hf Hf Hf O O O O Hf O O O Hf O O Hf O O O O O Hf O O O O O Hf O O O O Hf O Hf Hf Hf Hf O O O O O Hf Ba O Po Ba Ba O Ba O Ba Ba O O O O O O Po O", "tags": "111110010000110110011101010101100001001110000101001011000001110010111011222111211211211111222111121211121212111112122212112122121112111112111221111111111111111111", "positions_angstrom": [[6.032, 6.099, 9.474], [7.757, 1.544, 12.023], [2.336, 3.467, 10.68], [6.251, 8.712, 13.631], [9.258, 9.739, 19.052], [4.228, 0.771, 6.033], [3.615, 0.023, 8.388], [0.285, 6.874, 10.084], [8.544, 1.323, 6.149], [1.654, 8.799, 6.654], [7.317, 7.693, 6.13], [6.32, 3.353, 6.185], [8.272, 5.03, 10.788], [8.097, 4.222, 12.163], [10.498, 6.438, 8.574], [6.967, 6.084, 10.822], [5.341, 0.359, 11.75], [3.289, 8.769, 6.484], [4.272, 9.977, 7.003], [7.478, 9.913, 15.568], [9.734, 2.633, 13.368], [7.964, 3.99, 9.525], [1.027, 1.058, 5.865], [6.46, 3.363, 9.116], [3.034, 5.487, 8.05], [5.994, 2.434, 10.315], [7.544, 6.204, 6.773], [10.518, 8.391, 10.622], [8.376, 9.32, 8.014], [6.564, 1.097, 11.015], [8.155, 2.802, 13.005], [3.107, 3.1, 7.159], [0.102, 6.146, 6.995], [7.594, 2.522, 5.601], [7.888, 10.376, 5.733], [1.046, 3.633, 11.667], [9.104, 5.886, 6.466], [1.35, 9.315, 8.195], [1.235, 0.264, 13.592], [9.732, 0.251, 9.943], [1.906, 6.778, 10.195], [2.081, 4.222, 7.695], [1.308, 1.248, 7.47], [0.946, 4.78, 6.687], [2.177, 1.953, 5.086], [3.204, 2.215, 11.128], [8.712, 1.345, 7.794], [5.979, 9.586, 14.963], [7.343, 9.203, 6.734], [6.665, 4.953, 6.193], [7.192, 0.219, 9.81], [1.139, 9.95, 5.606], [5.137, 0.489, 14.672], [3.218, 5.987, 9.617], [8.544, 0.18, 8.918], [5.803, 9.532, 7.125], [6.145, 2.661, 7.664], [0.892, 7.412, 6.345], [7.179, 6.339, 8.352], [9.654, 5.918, 10.843], [1.627, 3.603, 9.159], [0.744, 3.254, 13.219], [2.012, 0.276, 8.582], [4.918, 3.121, 5.348], [3.33, 4.786, 10.696], [10.025, 1.533, 5.504], [1.702, 0.238, 10.162], [0.386, 9.989, 10.744], [5.481, 4.634, 9.112], [3.613, 2.255, 5.859], [4.618, 6.894, 9.67], [7.316, 2.838, 14.328], [2.378, 9.548, 23.081], [9.384, 7.877, 24.211], [0.644, 5.44, 22.603], [2.4, 6.7, 18.726], [9.413, 2.551, 22.034], [7.852, 3.432, 19.049], [9.393, 4.451, 23.108], [3.872, 7.657, 17.29], [5.931, 7.819, 20.501], [7.634, 6.632, 24.339], [5.927, 4.118, 18.879], [7.615, 1.64, 18.182], [5.882, 1.485, 23.786], [0.781, 8.951, 20.432], [4.111, 6.2, 20.722], [5.325, 7.0, 18.681], [4.077, 1.357, 18.017], [7.647, 0.995, 21.834], [4.125, 0.15, 23.618], [7.626, 0.149, 23.63], [5.881, 7.886, 24.205], [9.657, 4.197, 19.374], [4.128, 3.559, 21.43], [0.413, 10.229, 14.832], [2.298, 1.34, 20.026], [4.136, 9.072, 24.921], [7.628, 6.337, 20.635], [9.384, 1.481, 23.801], [0.337, 0.413, 19.81], [2.346, 2.222, 18.016], [4.288, 0.221, 19.697], [4.144, 5.444, 22.601], [0.682, 6.273, 20.72], [2.383, 1.485, 23.783], [9.516, 7.206, 15.555], [2.373, 6.978, 22.404], [4.225, 5.078, 19.034], [4.108, 1.014, 21.797], [0.733, 1.001, 17.892], [4.139, 8.872, 20.871], [2.405, 2.496, 21.96], [5.894, 4.458, 23.098], [0.994, 4.488, 14.175], [0.623, 0.147, 23.628], [5.875, 6.977, 22.399], [4.134, 6.63, 24.342], [7.68, 8.871, 20.816], [0.63, 9.067, 24.93], [2.382, 4.023, 19.008], [7.564, 0.293, 19.829], [7.624, 9.07, 24.93], [2.566, 7.161, 15.854], [2.393, 4.455, 23.1], [0.634, 6.626, 24.348], [7.619, 3.536, 21.352], [7.649, 5.442, 22.601], [0.671, 3.501, 21.61], [3.908, 4.619, 14.355], [9.283, 1.709, 20.104], [5.883, 9.55, 23.069], [2.485, 5.037, 15.616], [4.053, 5.44, 17.065], [0.597, 5.346, 18.83], [9.379, 7.757, 20.438], [5.846, 2.491, 21.968], [2.38, 7.88, 24.21], [5.978, 9.622, 19.171], [8.23, 4.063, 17.091], [0.546, 0.998, 21.819], [9.387, 6.974, 22.403], [9.378, 9.544, 23.084], [2.469, 7.789, 20.436], [5.465, 6.27, 13.486], [7.196, 5.915, 15.301], [4.066, 1.31, 13.038], [8.805, 8.702, 13.632], [7.481, 7.777, 17.298], [0.533, 5.16, 16.81], [5.508, 3.139, 16.239], [5.187, 8.638, 16.073], [0.683, 8.616, 16.998], [9.097, 1.437, 16.189], [3.123, 9.139, 18.501], [1.579, 1.884, 13.611], [2.757, 10.239, 13.219], [0.281, 10.322, 12.308], [5.882, 1.539, 20.149], [2.613, 3.124, 16.308], [9.096, 5.194, 15.554], [9.762, 6.99, 18.642]]}, "run_times": ["melt and quench of 2 cells with the learned potential PET-MAD, 64 runs (162 atoms): 1,970 to 12,846 s each on 4 vCPUs (AMD EPYC, Intel Xeon).", "r²SCAN relaxation, 128 runs (162 atoms): 371 to 2,532 s each on 16 vCPUs (AMD EPYC, Intel Xeon).", "HSE06 single point, 4 runs (162 atoms): 584 to 1,464 s each on 16 vCPUs (AMD EPYC, Intel Xeon)."]}